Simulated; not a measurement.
{"reaction": "[Cu(H₂O)₄]⁺ + CH₂N₅⁻ ⇌ [Cu(CH₂N₅)(H₂O)] + 3 H₂O", "what": "Binding of CH₂N₅⁻, to give Cu(I) with 1 × 5-aminotetrazolate, at a net charge of 0", "ligand": {"name": "5-aminotetrazolate", "as_a_neutral_molecule": "CH₃N₅", "SMILES_without_its_movable_protons,_and_with_its_donors_numbered": "Nc1[n-:1][n:2][n:3][n:4]1"}, "about": "An equilibrium in water at 25 °C and infinite dilution, of the sort that decides what wet etches, cleans and polishes dissolve and keep in solution. A complex here has one central atom, and is given in its lowest form found, with whatever number of bound waters that has. Ions and ligands are crossed to fill series, so many of these species would really precipitate, polymerise or react further, or form too slowly to be seen, and none of that is considered.", "series": ["Binding of CH₂N₅⁻, to give M(I) with 1 × 5-aminotetrazolate, at a net charge of 0", "Binding of L, with a charge of −1, to give Cu(I) with 1 × L, at a net charge of 0", "Binding of CH₂N₅⁻, to give Cu(I) with n × 5-aminotetrazolate, at a net charge of +1 − n"], "method": {"solvent": "There are two models of the water, both inside a continuum. The fuller one gives each solute 12 explicit outer waters, beyond any that are bound to its centre. The other has no outer waters. The continuum has no hydrogen bonds, and hydrates small or highly charged ions too weakly, so without outer waters a reaction that neutralises charge is often too favourable by many powers of ten.", "structures": "The learned potential OrbMol-v2, with a cheap continuum and corrections from DFT, searched the number of bound waters, the donors, the protons' places, the shape and the conformation. The lowest forms were then relaxed in B3LYP-D4 by PySCF, in C-PCM water with SMD's radii, with def2-SVP on H to F, def2-TZVP on heavier atoms (less the main groups' f functions), and diffuse functions on N, chalcogens and halogens. They were ranked by their free energy in ωB97M-V, the main method, less 8 kJ/mol for each bound water, which is our estimate of its gain from outer waters. The lowest was given outer waters, as were any close second and any likely form with one or two more bound waters, which may last only among outer ones. The lowest of those was then taken, by that method and the potential's vibrations, or by DFT's own where those were in doubt. It's used in every method. The model with no outer waters uses the form from which that cluster was begun, which needn't be its own lowest. Except under its clusters, a species is described below as it is with no outer waters.", "outer_waters": "The learned potential searched about 250 arrangements of the outer waters on that form, and B3LYP-D4 relaxed the whole of the likeliest cluster in which the solute keeps its protons and ligands. Its vibrations are from one-sided differences of DFT's forces, less the potential's estimate of their anharmonic error. A solute X has the chemical potential of X(H₂O)₁₂, less that of (H₂O)₁₂ at a twelfth of the liquid's concentration. One minimum so stands for the liquid's many arrangements. Bound waters may come off as it relaxes, which leaves more than 12 outer ones, and those further ones are subtracted at water's own chemical potential. The solute's conformation isn't searched again among the waters, so it may keep an inner hydrogen bond that they would really open. A free ligand, or an ion with only water's ligands, usually has the mean of two or three independent searches. Any CCSD(T) value with outer waters is ωB97M-V's, plus what CCSD(T) changes in the reaction without them, in which each proton is for this counted as H₃O⁺ less H₂O. There is none if a species has another form among the waters.", "free_energies": "All methods share the terms for nuclear motion: a rigid rotor with B3LYP-D4's unscaled harmonic vibrations, from differences of its forces, with Grimme's free-rotor entropy for modes under about 100 cm⁻¹. Small imaginary wavenumbers, which waters' nearly free turns often give, count as real. The terms include the spin's multiplicity and the symmetry number, which for a complex and its clusters is that of its donors on the nearest ideal polyhedron, halved if it's chiral and its ligand isn't. A linear complex has the whole molecule's, if that is larger. Other forms, conformers and orbital degeneracy aren't counted. Solutes are at 1 mol/L, and water is the pure liquid.", "energies": "Final energies are single points by PySCF, in the def2-TZVPD basis with density fitting, in SMD's continuum of water at 25 °C, with SMD18's radii for Br and I and at least 2 Å for each metal. Elements past Kr have def2's scalar-relativistic core potentials, and there is no other relativity, no spin–orbit coupling and no counterpoise correction. The second continuum is C-PCM, with 1.2 times the van der Waals radii (1.32 Å for H, and at least 2.4 Å for metals) and no surface tensions. The values in a vacuum are on the same structures. There most ions with two or more negative charges don't bind their last electrons, which only the basis holds in. CCSD(T) is a composite estimate of its basis limit in a vacuum, with ωB97M-V's solvation energy added: Hartree–Fock in quadruple zeta, MP2's correlation extrapolated from triple and quadruple zeta (both by PySCF), and Psi4's DLPNO-CCSD(T) less its local MP2 in triple zeta, with its normal cut-offs, but for a tight one on pairs and looser ones on triples. The bases are jun-cc-pV(n+d)Z for H, B to F and Al to Cl, cc-pwCVnZ for the d block, and aug-cc-pwCVnZ less its highest diffuse shell for the heavier p block, with core potentials from Cu on. The d block's outer cores and the heavier p block's d shells are correlated, and other cores are frozen. On 14 small reactions of ours, the local approximation was 0.014 eV (0.6% of their mean size) from canonical CCSD(T) on average, and at most 0.04 eV (3%), and bound every complex a little too weakly.", "water": "With outer waters, a water molecule's chemical potential is the step from (H₂O)₁₂ to (H₂O)₁₃, by the means of about 16 searches of each. Without them, it's that of one molecule in the continuum, at 55.34 mol/L.", "properties": "Charges, spins and Wiberg's bond orders are of ωB97M-V's orbitals in SMD, in intrinsic atomic orbitals that are built on the free atoms' Hartree–Fock orbitals. The frontier levels are that calculation's too, where the lowest empty one is often a diffuse state, and the dipole is about the centre of mass.", "tests": "Of 464 species that were searched again with twice the starts, 13 came out over 14 kJ/mol lower with outer waters, which is 2.5 powers of ten in a constant, and 13 as much higher. The largest fall was 25 kJ/mol. Of 925 searches of outer waters on ions that had several, 1 ended over 25 kJ/mol above their middle one, or the lower of two. Such a stray is left out, but wouldn't be noticed in a complex with a ligand, which nearly always has only one. In 189 reactions with no outer waters, ωB97M-V/def2-QZVPPD was 2.9 kJ/mol from the main method on average (4.2% of their free energies' mean size). In 189 reactions with no outer waters, ωB97M-V by Psi4 was 0.9 kJ/mol from the main method on average (1.3% of their free energies' mean size).", "runs": "The runs below include those on rival forms, whose warnings needn't apply to the forms that are used."}, "results": [{"model": "with 12 outer waters", "equation": "[Cu(H₂O)₄]⁺ + CH₂N₅⁻ ⇌ [Cu(CH₂N₅)(H₂O)] + 3 H₂O", "known_error": "Against 553 binding constants that were measured, or follow from measured constants, ωB97M-V's values with 12 outer waters were 2.5 powers of ten off on average (50% of their mean size), with a mean error of +1.8. The other methods' average misses were: PBE0-D3(BJ) 3.3, r²SCAN-D4 2.9, CCSD(T) 2.5 (on 131). Between like-charged cases that differ only in the ion or the ligand, the 2741 changes were off by 67% of their measured mean size, and 92% of the 1754 of a power of ten or more had the right sign. Within one oxidation state, the 2708 changes were off by 67% of their measured mean size, and 92% of the 1736 of a power of ten or more had the right sign. The check of ωB97M-V, whose marks were 2 powers of ten, 50% and 85%, was missed. For the 270 with a ligand that we class, like this one, as binding by one donor, the mean error was +0.3, with a standard deviation of 1.9. For the 47 with this case's charges, the mean error was +0.0, with a standard deviation of 2.1. For the 5 with this ion, the mean error was −1.1, with a standard deviation of 1.3. Too few have this ligand to give an error for those.", "scatter": "Independent searches of one solute's outer waters scatter by about 6 kJ/mol, which here is a standard deviation of about 1.4 in the value.", "log₁₀ K of binding": {"ωB97M-V": 5.7, "PBE0-D3(BJ)": 7.2, "r²SCAN-D4": 8.1, "CCSD(T)": 9.7}, "agreement": "The 4 methods agree in sign, and span 4.0, or 70% of ωB97M-V's value. They share the structures and the model of the water, whose errors aren't in that spread."}, {"model": "with no outer waters", "equation": "[Cu(H₂O)₄]⁺ + CH₂N₅⁻ ⇌ [Cu(CH₂N₅)(H₂O)] + 3 H₂O", "known_error": "Against 553 binding constants that were measured, or follow from measured constants, ωB97M-V's values with no outer waters were 9.3 powers of ten off on average (185% of their mean size), with a mean error of +9.3. The other methods' average misses were: PBE0-D3(BJ) 10.0, r²SCAN-D4 10.1, LC-ωPBE-D3(BJ) 10.4, CCSD(T) 9.1 (on 188). Between like-charged cases that differ only in the ion or the ligand, the 2741 changes were off by 121% of their measured mean size, and 93% of the 1754 of a power of ten or more had the right sign. Within one oxidation state, the 2708 changes were off by 120% of their measured mean size, and 93% of the 1736 of a power of ten or more had the right sign. The check of ωB97M-V, whose marks were 2 powers of ten, 50% and 85%, was missed. For the 270 with a ligand that we class, like this one, as binding by one donor, the mean error was +6.9, with a standard deviation of 5.1. For the 47 with this case's charges, the mean error was +7.4, with a standard deviation of 4.2. For the 5 with this ion, the mean error was +1.9, with a standard deviation of 2.8. Too few have this ligand to give an error for those.", "log₁₀ K of binding": {"ωB97M-V": 9.9, "PBE0-D3(BJ)": 11.6, "r²SCAN-D4": 11.9, "LC-ωPBE-D3(BJ)": 12.4, "CCSD(T)": 13.9}, "agreement": "The 5 methods agree in sign, and span 4.0, or 40% of ωB97M-V's value. They share the structures and the model of the water, whose errors aren't in that spread.", "in_another_continuum": {"ωB97M-V in C-PCM": 8.6}}], "free_energy's_parts_kJ_per_mol": {"ωB97M-V energy in a vacuum": -359.8, "ωB97M-V SMD solvation": 323.8, "B3LYP-D4 nuclear motion, with spin and symmetry": -20.5, "total with no outer waters": -56.4, "ωB97M-V change to the model with outer waters": 24.0, "total with 12 outer waters": -32.5}, "second_search": {"about": "The species were searched again, with twice the starts and other random numbers, and their outer waters once more. The record's other values are the first search's.", "equation": "[Cu(H₂O)₄]⁺ + CH₂N₅⁻ ⇌ [Cu(CH₂N₅)(H₂O)] + 3 H₂O", "ωB97M-V's log₁₀ K of binding": {"with 12 outer waters": 6.7, "with no outer waters": 10.4}, "ωB97M-V_free_energy_above_the_first_search's_form_with_no_outer_waters_kJ_per_mol": {"[Cu(H₂O)₄]⁺": 2.0, "CH₂N₅⁻": 0.5, "[Cu(CH₂N₅)(H₂O)]": -0.6}}, "species": [{"species": "[Cu(H₂O)₄]⁺", "spin": "singlet", "coordination_number": 4, "shape": "tetrahedral", "bonds_to_the_centre": [{"donor": "H₂O", "B3LYP-D4_lengths_Å": [2.13, 2.135, 2.158, 2.171], "ωB97M-V_bond_orders": [0.12, 0.11, 0.1, 0.1]}], "ωB97M-V_charges_e": {"Cu": 0.76, "H₂O, on average": 0.06}, "most_positive_proton": {"on": "O", "ωB97M-V_charge_e": 0.43, "B3LYP-D4_bond_length_Å": 0.97}, "ωB97M-V_levels_eV": {"highest filled": -8.526, "lowest empty": 0.333}, "ωB97M-V_dipole_D": 4.19, "ωB97M-V_SMD_solvation_energy_kJ_per_mol": -285.2, "CCSD_T1_diagnostic": 0.0129, "B3LYP-D4_zero_point_energy_kJ_per_mol": 247.7, "symmetry_number": 12, "searched": {"relaxations by the learned potential": 264, "constitutions ranked by DFT": 9, "forms that DFT began to relax": 6}, "other_forms": [{"form": "[Cu(H₂O)₃]⁺", "spin": "singlet", "shape": "T-shaped", "donors": {"H₂O": 3}, "free_energy_above_it_with_no_outer_waters_kJ_per_mol": {"ωB97M-V": -3.2, "PBE0-D3(BJ)": -3.8, "r²SCAN-D4": -4.4, "LC-ωPBE-D3(BJ)": -6.5}}, {"form": "[Cu(H₂O)₂]⁺", "spin": "singlet", "shape": "linear", "donors": {"H₂O": 2}, "free_energy_above_it_with_no_outer_waters_kJ_per_mol": {"ωB97M-V": -0.9, "PBE0-D3(BJ)": -2.3, "r²SCAN-D4": 0.8, "LC-ωPBE-D3(BJ)": -6.2}}], "forms_compared_with_outer_waters": {"about": "Each is from its own search, and as DFT left it. Their free energies are by ωB97M-V and the learned potential's vibrations, and are unsure by about 10 kJ/mol. ", "forms": [{"form": "[Cu(H₂O)₄]⁺", "spin": "singlet", "shape": "tetrahedral", "donors": {"H₂O": 4}, "free_energy_kJ_per_mol": 0}, {"form": "[Cu(H₂O)₃]⁺", "spin": "singlet", "shape": "trigonal planar", "donors": {"H₂O": 3}, "free_energy_kJ_per_mol": 6}]}, "its_clusters_with_outer_waters": [{"hydrogen_bonds_given_to_the_outer_waters": 8, "hydrogen_bonds_taken_from_them": 4, "ωB97M-V_charge_on_them_e": 0.31, "B3LYP-D4_bonds_to_the_centre_Å": {"H₂O": [2.062, 2.175, 2.176, 2.201]}, "ωB97M-V_chemical_potential_less_that_with_no_outer_waters_kJ_per_mol": -1.8}, {"hydrogen_bonds_given_to_the_outer_waters": 8, "hydrogen_bonds_taken_from_them": 4, "ωB97M-V_charge_on_them_e": 0.32, "B3LYP-D4_bonds_to_the_centre_Å": {"H₂O": [2.064, 2.183, 2.183, 2.208]}, "ωB97M-V_chemical_potential_less_that_with_no_outer_waters_kJ_per_mol": -3.8}]}, {"species": "CH₂N₅⁻", "spin": "singlet", "most_positive_proton": {"on": "N", "ωB97M-V_charge_e": 0.323, "B3LYP-D4_bond_length_Å": 1.018}, "ωB97M-V_most_negative_donor's_charge_e": -0.46, "ωB97M-V_levels_eV": {"highest filled": -8.246, "lowest empty": 1.527}, "ωB97M-V_dipole_D": 6.86, "ωB97M-V_SMD_solvation_energy_kJ_per_mol": -283.6, "CCSD_T1_diagnostic": 0.0136, "B3LYP-D4_zero_point_energy_kJ_per_mol": 131.9, "symmetry_number": 1, "searched": {"relaxations by the learned potential": 176, "constitutions ranked by DFT": 1, "forms that DFT began to relax": 3}, "its_clusters_with_outer_waters": [{"hydrogen_bonds_given_to_the_outer_waters": 1, "hydrogen_bonds_taken_from_them": 5, "ωB97M-V_charge_on_them_e": -0.41, "ωB97M-V_chemical_potential_less_that_with_no_outer_waters_kJ_per_mol": 4.0}, {"hydrogen_bonds_given_to_the_outer_waters": 1, "hydrogen_bonds_taken_from_them": 6, "ωB97M-V_charge_on_them_e": -0.39, "ωB97M-V_chemical_potential_less_that_with_no_outer_waters_kJ_per_mol": 0.6}, {"hydrogen_bonds_given_to_the_outer_waters": 2, "hydrogen_bonds_taken_from_them": 6, "ωB97M-V_charge_on_them_e": -0.38, "ωB97M-V_chemical_potential_less_that_with_no_outer_waters_kJ_per_mol": 3.7}]}, {"species": "[Cu(CH₂N₅)(H₂O)]", "spin": "singlet", "coordination_number": 2, "shape": "linear", "opposite_each_other": ["H₂O and ring N (like atom 1) of CH₂N₅"], "bonds_to_the_centre": [{"donor": "ring N (like atom 1) of CH₂N₅", "B3LYP-D4_lengths_Å": [1.872], "ωB97M-V_bond_orders": [0.32]}, {"donor": "H₂O", "B3LYP-D4_lengths_Å": [1.92], "ωB97M-V_bond_orders": [0.19]}], "ωB97M-V_charges_e": {"Cu": 0.71, "CH₂N₅": -0.81, "H₂O": 0.11}, "most_positive_proton": {"on": "O", "ωB97M-V_charge_e": 0.448, "B3LYP-D4_bond_length_Å": 0.973}, "ωB97M-V_levels_eV": {"highest filled": -8.727, "lowest empty": 0.594}, "ωB97M-V_dipole_D": 17.61, "ωB97M-V_SMD_solvation_energy_kJ_per_mol": -152.6, "CCSD_T1_diagnostic": 0.0171, "B3LYP-D4_zero_point_energy_kJ_per_mol": 203.6, "symmetry_number": 1, "searched": {"relaxations by the learned potential": 660, "constitutions ranked by DFT": 61, "forms that DFT began to relax": 12}, "other_forms": [{"form": "[Cu(CH₂N₅)(H₂O)]", "spin": "singlet", "shape": "linear", "donors": {"ring N (like atom 2) of CH₂N₅": 1, "H₂O": 1}, "free_energy_above_it_with_no_outer_waters_kJ_per_mol": {"ωB97M-V": 4.2, "PBE0-D3(BJ)": 3.7, "r²SCAN-D4": 2.4, "LC-ωPBE-D3(BJ)": 5.1}}], "B3LYP-D4_atoms_Å": "Cu 0.000 0.000 0.000; N -0.389 -2.918 -1.687; C 0.102 -2.918 -0.408; N 0.266 -1.818 0.355; N 0.706 -2.267 1.561; N 0.793 -3.555 1.507; N 0.424 -4.010 0.291; H -0.263 -2.055 -2.211; H -0.179 -3.753 -2.228; O -0.260 1.877 -0.309; H -1.143 2.137 -0.624; H 0.372 2.298 -0.918", "forms_compared_with_outer_waters": {"about": "Each is from its own search, and as DFT left it. Their free energies are by ωB97M-V and the learned potential's vibrations, and are unsure by about 10 kJ/mol. ", "forms": [{"form": "[Cu(CH₂N₅)(H₂O)]", "spin": "singlet", "shape": "linear", "donors": {"ring N (like atom 1) of CH₂N₅": 1, "H₂O": 1}, "free_energy_kJ_per_mol": 0}, {"form": "[Cu(CH₂N₅)(H₂O)₂]", "spin": "singlet", "shape": "T-shaped", "donors": {"ring N (like atom 1) of CH₂N₅": 1, "H₂O": 2}, "free_energy_kJ_per_mol": 1}, {"form": "[Cu(CH₂N₅)(H₂O)]", "spin": "singlet", "shape": "linear", "donors": {"ring N (like atom 2) of CH₂N₅": 1, "H₂O": 1}, "free_energy_kJ_per_mol": 4}]}, "its_clusters_with_outer_waters": [{"hydrogen_bonds_given_to_the_outer_waters": 2, "hydrogen_bonds_taken_from_them": 6, "ωB97M-V_charge_on_them_e": -0.08, "B3LYP-D4_bonds_to_the_centre_Å": {"ring N (like atom 1) of CH₂N₅": [1.875], "H₂O": [1.897]}, "ωB97M-V_chemical_potential_less_that_with_no_outer_waters_kJ_per_mol": -3.2}], "the_first_cluster's_B3LYP-D4_atoms_Å": "Cu 0.000 0.000 0.000; N -1.379 -2.808 -1.228; C -0.361 -2.892 -0.313; N 0.344 -1.838 0.132; N 1.177 -2.327 1.078; N 0.974 -3.600 1.196; N 0.021 -3.996 0.339; H -1.230 -2.124 -1.969; H -1.691 -3.707 -1.591; O -0.463 1.834 0.147; H -1.464 1.904 0.138; H -0.068 2.480 -0.512; O -3.093 1.604 0.124; H -3.160 0.618 0.234; H -3.566 1.979 0.882; O -2.456 -1.918 2.878; H -1.565 -1.615 3.169; H -2.429 -2.897 2.996; O 0.758 3.588 -1.395; H 1.532 3.765 -0.801; H 1.137 3.217 -2.207; O 0.110 -1.260 3.718; H 0.296 -0.358 4.082; H 0.642 -1.330 2.907; O 0.509 -4.063 4.038; H 0.395 -3.101 4.180; H 0.834 -4.105 3.114; O -2.168 -4.649 3.366; H -1.240 -4.526 3.668; H -2.084 -5.176 2.538; O 3.013 -0.220 1.753; H 2.465 -1.014 1.555; H 3.625 -0.147 1.005; O 1.598 2.105 2.172; H 0.796 2.055 1.614; H 2.095 1.269 1.980; O -3.244 -1.107 0.408; H -2.935 -1.404 1.303; H -2.747 -1.670 -0.218; O -1.771 -6.021 0.954; H -1.325 -6.871 1.087; H -1.056 -5.392 0.668; O 2.770 3.919 0.428; H 2.419 3.321 1.132; H 2.799 4.799 0.834; O 0.572 1.292 4.601; H 0.972 1.671 3.780; H 1.263 1.367 5.276"}], "run_times": ["a search by a learned potential (OrbMol-v2, with a cheap continuum), with single points by B3LYP-D4 in C-PCM water in PySCF, 3 runs (3 to 16 atoms): 18 to 96 s each on 8 vCPUs (AMD EPYC).", "relaxation of the likeliest forms by B3LYP-D4 in C-PCM water, in PySCF, 4 runs (3 to 13 atoms): 17 to 305 s each on 4 vCPUs (AMD EPYC).", "a search by a learned potential (OrbMol-v2, with a cheap continuum), with single points and forces by B3LYP-D4 in C-PCM water in PySCF (13 atoms): 83 s on 8 vCPUs (AMD EPYC).", "vibrations by B3LYP-D4 in C-PCM water, in PySCF, 9 runs (3 to 13 atoms): 5 to 252 s each on 4 vCPUs (AMD EPYC).", "def2-TZVPD single points in PySCF, in four functionals in SMD water, and in ωB97M-V also in C-PCM and a vacuum, 19 runs (3 to 16 atoms): 11 to 347 s each on 4 vCPUs (AMD EPYC, Intel Xeon).", "a search of outer waters by a learned potential (OrbMol-v2, with a cheap continuum), 16 runs (44 to 51 atoms): 643 to 1,406 s each on 32 vCPUs (AMD EPYC, Intel Xeon).", "relaxation with outer waters by B3LYP-D4 in C-PCM water, in PySCF, 16 runs (44 to 51 atoms): 387 to 886 s each on 16 vCPUs (AMD EPYC, Intel Xeon).", "def2-TZVPD single points in PySCF, in three functionals in SMD water, 16 runs (44 to 51 atoms): 619 to 1,528 s each on 16 vCPUs (AMD EPYC, Intel Xeon).", "vibrations with outer waters by B3LYP-D4 in C-PCM water, in PySCF, 14 runs (44 to 51 atoms): 1,017 to 2,970 s each on 32 vCPUs (AMD EPYC, Intel Xeon).", "a search by a learned potential (OrbMol-v2, with a cheap continuum), with single points by B3LYP-D4 in C-PCM water in PySCF, 4 runs (8 to 18 atoms): 84 to 250 s each on 16 vCPUs (AMD EPYC, Intel Xeon).", "relaxation of the likeliest forms by B3LYP-D4 in C-PCM water, in PySCF, 6 runs (7 to 18 atoms): 47 to 1,062 s each on 8 vCPUs (AMD EPYC, Intel Xeon).", "a search by a learned potential (OrbMol-v2, with a cheap continuum), with single points and forces by B3LYP-D4 in C-PCM water in PySCF, 5 runs (16 to 18 atoms): 69 to 567 s each on 16 vCPUs (AMD EPYC, Intel Xeon).", "vibrations by B3LYP-D4 in C-PCM water, in PySCF, 4 runs (12 atoms): 89 to 125 s each on 16 vCPUs (AMD EPYC, Intel Xeon).", "a search for forms with more bound waters by a learned potential (OrbMol-v2, with a cheap continuum), with single points by B3LYP-D4 in C-PCM water in PySCF, 2 runs (18 atoms): 92 to 105 s each on 8 vCPUs (AMD EPYC, Intel Xeon)."]}